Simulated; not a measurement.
{"formula": "Zn4TeSe3", "space_group": "P-43m", "property": "point defect", "of": {"defect": "Te on Zn's site"}, "method": {"name": "r²SCAN+rVV10 supercell at one k-point, searched from several starting structures in PBEsol, corrected for its size, and set against HSE06's band edges, with the energies of the states that are stable or nearly so from a larger supercell of 96 atoms", "program": "VASP 6.6.1, with our DFT code for the band edges and the permittivity, and pydefect 0.10.1 for the correction", "known_error": "This sort of defect wasn't checked systematically, but donors' levels deeper than 0.1 eV were 0.4 eV from measured ones on average, and anion vacancies' 0.6 eV; formation energies were 0.5 eV off for Schottky and Frenkel pairs, nearly all in halides, and a like calculation of neutral oxygen vacancies was 0.8 eV off; those tests had no larger supercell."}, "notes": ["Charges from +4 to −2 were calculated, in a supercell of 48 atoms whose images lie 10.0 Å apart. There, at one mean-value k-point, away from Γ, VASP relaxed 27 defect structures with PBEsol, and then, with r²SCAN+rVV10, the best at each charge that the defect held. A relaxation stops, often at its first step in the second functional, once it is predicted to gain under 4 meV more in the first or 8 meV in the second, and that gain is counted. One that runs out of steps may have up to 50 meV left. The size correction (after Kumagai and Oba) uses a static permittivity of 9.7.", "The remaining notes are on the crystal's structure and ground state.", "The gap in r²SCAN+rVV10 is typically 20 to 30% too narrow, by our tests.", "With spin–orbit coupling a gap in r²SCAN+rVV10 is usually too narrow, so it needn't be nearer the real one than the gap without."], "caution": "Some of these results are doubtful; see the notes after them.", "structure": {"cell": {"a": 5.754}, "sites": [["Zn", "4e", 0.2591, 0.2591, 0.2591], ["Te", "1a", 0, 0, 0], ["Se", "3c", 0, 0.5, 0.5]], "relaxed_in": "r²SCAN+rVV10", "starting_structure": "an ordered model of a disordered alloy, made by putting other elements into a structure from the Materials Project or the Crystallography Open Database and relaxing it with the learned potential PET-OMat"}, "values": {"host_band_gap_eV": 2.13, "stable_charges": [2, 1, 0, -1, -2], "transition_levels": [{"charges": "+2/+1", "above_valence_band_eV": 0.39, "below_conduction_band_eV": 1.74}, {"charges": "+1/0", "above_valence_band_eV": 0.73, "below_conduction_band_eV": 1.39}, {"charges": "0/-1", "above_valence_band_eV": 1.61, "below_conduction_band_eV": 0.51}, {"charges": "-1/-2", "above_valence_band_eV": 1.81, "below_conduction_band_eV": 0.32}], "formation_energy_with_fermi_level_at_valence_band_top_eV": {"+3": 2.02, "+2": 1.14, "+1": 1.52, "0": 2.25, "-1": 3.87, "-2": 5.68}, "formation_energy_with_fermi_level_in_mid_gap_eV": 2.25, "growth_for_these_energies": {"favours_the_defect": "most", "chemical_potentials_from_elements_at_0_K_eV": {"Te": 0.0, "Zn": -1.07}, "in_equilibrium_with": ["the phases into which the crystal would decompose, in its place", "elemental Te", "solid ZnSe from the Materials Project"]}, "opposite_growth": {"chemical_potentials_from_elements_at_0_K_eV": {"Te": -1.07, "Zn": 0.0}, "in_equilibrium_with": ["the phases into which the crystal would decompose, in its place", "elemental Zn", "solid ZnSe from the Materials Project"], "adds_to_formation_energy_eV": 2.14}, "unpaired_electrons": {"+2": 0, "+1": 1, "0": 0, "-1": 1, "-2": 0}, "capture_of_a_carrier": {"charge_before": 1, "captures": "electron", "zero_phonon_line_eV": 1.39, "relaxation_energy_eV": 0.45, "mean_phonon_energy_meV": 19, "huang_rhys_factor": 24.1, "classical_barrier_to_nonradiative_capture_eV": 0.5, "emission_peak_if_radiative_eV": 0.95, "emission_width_at_300_K_eV": 0.37}}, "ground_state": {"method": "r²SCAN+rVV10", "program": "our DFT code", "energy_above_hull_meV_per_atom": 20, "magnetic_order": "none"}, "notes_on_the_results": {"notes": ["Aligned by the mean electrostatic potential, HSE06's valence-band top lies 0.30 eV below r²SCAN+rVV10's, and its conduction-band bottom 0.26 eV above r²SCAN+rVV10's, whose gap is 1.57 eV with the supercell's settings. These values leave out spin–orbit coupling, which narrows the ground state's gap by 0.17 eV. Unless it is said below, a deep level stays put while those edges move, so its depth changes by that edge's shift.", "With r²SCAN+rVV10, VASP also relaxed the states that are stable or nearly so in a larger supercell, of 96 atoms whose images lie 14.1 Å apart, and corrected them likewise. That changed their energies by −0.07 eV at +2, −0.05 eV at +1, −0.05 eV at 0, +0.03 eV at −1 and +0.17 eV at −2. The results include those changes, while the structures, the relaxation that follows a capture and any other state's energy are the first cell's. Counting from the valence-band top, the first cell alone gave (+2/+1) at 0.36 eV; (+1/0) at 0.74 eV; (0/−1) at 1.53 eV; (−1/−2) at 1.67 eV. A still larger cell might move (−1/−2) by up to as much again, either way.", "At a charge of +2, it has 3 Se at 2.74 to 2.76 Å and 1 Te at 2.81 Å, where Zn had 3 Se at 2.46 Å and 1 Te at 2.58 Å. At a charge of +1, with one unpaired electron and 80% of the atoms' spin on one Te and one Se, it has 3 Se at 2.73 to 3.13 Å and 1 Te at 2.80 Å, where Zn had 3 Se at 2.46 Å and 1 Te at 2.58 Å, and lies 0.6 Å off the site. At a charge of 0, it has 2 Se at 2.72 Å and 1 Te at 2.78 Å, where Zn had 3 Se at 2.46 Å and 1 Te at 2.58 Å (of which 1 Se is now 3.47 Å away), and lies 0.9 Å off the site. At a charge of −1, with one unpaired electron and 54% of the atoms' spin on one Te, it has 2 Se at 2.54 to 3.09 Å and 1 Zn at 2.65 Å, where Zn had 3 Se at 2.46 Å and 1 Te at 2.58 Å (of which 1 Te is now 3.51 Å away and 1 Se is now 3.12 Å away), and lies 1.4 Å off the site, and one Se atom has moved 1.2 Å away from the defect's site. At a charge of −2, it has 1 Se at 2.51 Å and 1 Zn at 2.55 Å, where Zn had 3 Se at 2.46 Å and 1 Te at 2.58 Å (of which 1 Te is now 3.56 Å away and 2 Se are now 3.17 to 3.43 Å away), and lies 1.6 Å off the site, and one Se atom has moved 1.4 Å away from the defect's site.", "These energies put the crystal 20 meV per atom above its competing phases of other formulas, which is within the functional's error, so it is taken as level with them, which narrows the chemical potentials' range or fixes them.", "At a charge of +1 the defect can capture an electron from the conduction-band bottom, which frees 1.39 eV. The atoms then move, by 4.5 amu^½ Å in mass-weighted distance, and give 0.45 eV to phonons, so the emission peaks at 0.95 eV. Of that relaxation, 0.08 eV is the correction for the cell's size, mostly for the ions' polarisation beyond it. The motion and its forces are only those within the cell. By the forces that set off that motion, the phonons' mean energy is 19 meV, and so the Huang–Rhys factor is 24. That makes the band 0.21 eV wide at half its height in the cold, and 0.37 eV at 300 K. The two states' parabolas cross 0.50 eV up, which is the classical barrier to capture without light. Any error in HSE06's gap passes into these energies. Stiff modes rule the phonons' mean energy, so the Huang–Rhys factor is a lower bound. In our tests in GaN, this method's emission peaks were 0.15 to 0.9 eV too low.", "With the Fermi level at the valence-band top, the formation energy is 3.70 eV at a charge of +4. By these runs that charge is never stable, and in a larger cell the defect may not keep it.", "The size correction reaches 2.2 eV in the first supercell, so the energy at a charge of +3 is less sure. The charge −1 is stable by only 0.10 eV, which is within this method's error, so it may not be stable at all. Only the nearest neighbours are listed, so longer bonds may be left out."]}, "run_times": {"this_property": ["Our DFT code, r²SCAN single point, 2 runs (8 atoms): 8 s (54 k-points) and 8 s (256 k-points) on 4 vCPUs (AMD EPYC).", "Our DFT code, r²SCAN single point with band energies, 3 runs (8 atoms): from 7 s (54 k-points, bands at 3 k-points) to 10 s (54 k-points, bands at 36 k-points) on 4 vCPUs (AMD EPYC), summing to 25 s.", "Our DFT code, HSE06 single point (8 atoms, 54 k-points): 17 s on 16 vCPUs (AMD EPYC).", "Our DFT code, r²SCAN DFPT Γ-point phonons, permittivity and Born charges with their ground state (8 atoms, 5×5×5 k-mesh, 7×7×7 k-mesh for the density and further k-points of its own for the field's response): 40 s on 16 vCPUs (AMD EPYC).", "pydefect, finite-size charge corrections, 31 runs: 2 to 4 s each on 4 vCPUs (AMD EPYC), summing to 77 s.", "Its runs, timed or not, include those on the perfect crystal, and any on an element, but not those behind its hull of competing phases."]}}